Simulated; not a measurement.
{"formula": "GaAlAs2", "space_group": "R3m", "property": "large polarons", "method": {"name": "r²SCAN, by Fröhlich's model and Feynman's solution of it, from the band masses, the Born charges and the vibrations at Γ", "program": "dft", "known_error": "In our tests on six simple semiconductors and halides, the electrons' coupling lay within 20% of the value that follows from measurements in five (listed by Devreese, arXiv:cond-mat/0004497) and was half of it in CuCl (whose measured phonon we took from memory), and holes, edges of d or f bands and compounds of Pb, Bi or Po weren't tested."}, "notes": ["Spin–orbit coupling is left out. Where the edge is made of the p, d or f levels of As, it can change a mass severalfold, and the other values change with the mass.", "Masses are in electron masses, at the polar phonons' energy from each band edge, and α is the Fröhlich coupling. The model leaves out short-range forces, which can trap a carrier whatever its α.", "The remaining notes are on the crystal's structure and ground state.", "The gap in r²SCAN is typically 20 to 30% too narrow, by our tests."], "caution": "Some of these results are doubtful; see the notes after them.", "values": {"electron_frohlich_coupling": 0.098, "electron_polaron_binding_meV": 4.0, "electron_polaron_mass_m_e": 0.094, "hole_frohlich_coupling": 0.224, "hole_polaron_binding_meV": 9.1, "hole_polaron_mass_m_e": 0.45, "mean_longitudinal_polar_phonon_meV": 41}, "structure": {"cell": {"a": 4.012, "c": 19.652}, "sites": [["Ga", "3a", 0, 0, 0], ["Al", "3a", 0, 0, 0.4995], ["As", "3a", 0, 0, 0.125], ["As", "3a", 0, 0, 0.6247]], "relaxed_in": "r²SCAN", "starting_structure": "a calculated one from the Materials Project"}, "ground_state": {"method": "r²SCAN", "program": "dft", "energy_above_hull_meV_per_atom": 3, "magnetic_order": "none"}, "notes_on_the_results": {"notes": ["ε∞ is 9.80 and ε₀ is 11.8, and 1/ε∞ − 1/ε₀, as a mean over directions, is 0.0174. The longitudinal polar modes that screen most lie between 32 and 48 meV.", "Electrons, at Γ: the conductivity mass is 0.092, and α uses ⟨√m⟩² = 0.093. Summed over the polar modes, α is 0.10, and with a mean phonon of 41 meV the length √(ħ/2mω) is 31.6 Å. The polaron is bound by 4.0 meV, and its mass is 0.094.", "Holes, at Γ: the conductivity mass is 0.43, and α uses ⟨√m⟩² = 0.49, over 3 bands. Summed over the polar modes, α is 0.22, and with a mean phonon of 41 meV the length √(ħ/2mω) is 13.9 Å. The polaron is bound by 9.1 meV, and its mass is 0.45. By direction and band, the masses run from about 0.074 to 2.3 or more, so one mass stands for them only roughly.", "With so narrow a calculated gap, ε∞ and a light band's mass can be far off, and the polarons' values with them."]}, "run_times": {"this_property": ["r²SCAN DFPT Γ-point phonons, permittivity and Born charges with their ground state (4 atoms, 256 k-points, 864-point k-mesh for the density and further k-points of its own for the field's response): 47 s on 4 vCPUs (AMD EPYC 9R45).", "r²SCAN single point with band energies, 2 runs (4 atoms, 108 k-points): 5 s (bands at 5 k-points) and 6 s (bands at 56 k-points) on 4 vCPUs (AMD EPYC).", "Together these used 3.9 vCPU-minutes."]}}